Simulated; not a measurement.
{"formula": "Co3Sb4O6F6", "space_group": "R3", "property": "piezoelectric response", "method": {"name": "r²SCAN+U (U = 2.3 eV on Co), from the Berry phases and stresses of strained cells, the Born charges and the vibrations at Γ, at 0 K, with those charges from Berry phases, and with the electronic permittivity in HSE06, in its magnetic order", "program": "dft", "known_error": "In our tests of r²SCAN on three crystals like wurtzite, d₃₃ was 2 to 20% from the measured one, and a soft crystal's coefficients, or those whose electrons' and atoms' parts largely cancel, can be much further off; none of those tests was on a magnet."}, "notes": ["Perturbation theory here doesn't take r²SCAN with spin, so the electronic permittivity, on which k² and g rest in part, is HSE06's. In our tests HSE06's electronic permittivity was 5% below the measured one in MnO, and 7 to 25% below PBEsol+U's in four oxides.", "The coefficients are the independent ones of one domain, in Voigt's notation, with x along a and y in the plane of a and b. e is for a held strain, and d for a free crystal.", "The values leave out spin–orbit coupling.", "The remaining notes are on the crystal's structure and ground state.", "In our tests on oxides, the gap in r²SCAN with a U missed measured ones by 0.5 eV on average, and was about as often too wide as too narrow.", "r²SCAN+U can choose the wrong magnetic order, or give one to a crystal that really has none.", "With a U, an order of the d orbitals can distort a crystal far more than it really does."], "values": {"largest_longitudinal_e_C_per_m2": 0.62, "largest_longitudinal_d_pC_per_N": 12.7, "largest_shear_d_pC_per_N": 22.8, "size_of_hydrostatic_d_pC_per_N": 0.5, "largest_longitudinal_g_mV_m_per_N": 111, "largest_thickness_coupling_k2_percent": 3.5, "largest_shear_thickness_coupling_k2_percent": 7.8, "largest_clamped_film_e31f_C_per_m2": 0.75, "largest_harvesting_figure_GPa": 5.2, "e_C_per_m2": {"e11": 0.1, "e14": -0.06, "e15": -0.32, "e22": 0.44, "e31": -0.23, "e33": 0.5}, "d_pC_per_N": {"d11": 1.9, "d14": -3.2, "d15": -15.2, "d22": 8.3, "d31": -4.6, "d33": 8.7}, "elastic_constants_GPa": {"C11": 107, "C12": 46.5, "C13": 55.3, "C33": 117, "C44": 25.0, "C14": -3.4, "C15": 1.8}}, "structure": {"cell": {"a": 11.527, "c": 7.123}, "sites": [["Co", "9b", 0.0004, 0.5031, 0], ["Sb", "3a", 0, 0, 0.3226], ["Sb", "9b", 0.0954, 0.2143, 0.8965], ["O", "9b", 0.0667, 0.1656, 0.1686], ["O", "9b", 0.1666, 0.0928, 0.8364], ["F", "9b", 0.0161, 0.2552, 0.533], ["F", "9b", 0.0934, 0.6853, 0.1306]], "relaxed_in": "r²SCAN+U (U = 2.3 eV on Co)", "starting_structure": "a measured one from the Crystallography Open Database"}, "ground_state": {"method": "r²SCAN+U", "program": "dft", "energy_above_hull_meV_per_atom": 0, "magnetic_order": "antiferromagnetic"}, "notes_on_the_results": {"notes": ["The longitudinal e is largest in size along (x, y, z) = (0.78, 0.53, 0.33), at −0.62 C/m². Of that, +0.24 comes from the electrons with the atoms held, and −0.86 from the atoms' shifts.", "A plate's most nearly longitudinal thickness vibration has a coupling k² of up to 3.5%, with the plate's normal along (x, y, z) = (0.77, 0.53, 0.35). Along it, the static permittivity with the cell held is 11.5, and the stiffness against stretching is 103 GPa. A shear thickness vibration's k² is up to 7.8%, with the normal along (x, y, z) = (0.44, 0.35, 0.82). Its motion is along (x, y, z) = (0.63, 0.59, −0.51), with an e of 0.46 C/m² in size and a stiffness at zero field of 26.3 GPa. The static permittivity along that normal is 10.9.", "In a film that its substrate holds in the plane, the transverse coefficient e₃₁,f, which is the charge on its faces for a stretch in the plane, is up to 0.75 C/m² in size, with the film's normal along (x, y, z) = (0.81, 0.58, 0.12). With that normal, e₃₁,f is +0.75 C/m² for a stretch along (x, y, z) = (−0.54, 0.81, −0.23), against +0.44 for one across that. Of the +0.75, −0.28 comes from the electrons with the atoms held, and +1.03 from the atoms' shifts. The harvesting figure e₃₁,f²/ε is up to 5.2 GPa, with the normal along (x, y, z) = (0.80, 0.58, 0.15), where the film's relative permittivity is 12.2.", "In size, the largest longitudinal d is 12.7 pC/N, along (x, y, z) = (0.77, 0.52, 0.36). The largest voltage coefficient g of a plate with electrodes on its faces, which is d over the free crystal's permittivity, both along its normal, is 111 mV m/N, along (x, y, z) = (0.76, 0.52, 0.38). The largest shear coefficient of any cut is 22.8 pC/N in size, with the field along (x, y, z) = (0.43, 0.90, 0.00), and the shear in a plane that contains the field. The hydrostatic coefficient, which is the polarisation that an equal pressure on all sides gives, is 0.5 pC/N in size. For a field along the polar axis, in whichever sense gives the larger result, the least of the three principal strain coefficients is −4.6 pC/N.", "A comparison in PBEsol, with a U of 3.32 eV on Co, on the crystal relaxed again, gave no result. A small error in the forces would change the coefficients e by more than a quarter, mostly through the vibration at 19 cm⁻¹. That vibration's kinetic energy is 52% F, 35% Sb and 12% O. That relaxation, and any run in PBEsol with phonons or Berry phases, count in this record's times, but not in its values.", "The remaining notes are on the crystal's structure and ground state.", "The crystal's relaxation began in space group I-43m with 19 atoms in the primitive cell, and didn't keep that symmetry."]}, "run_times": {"this_property": ["r²SCAN+U finite-difference Γ-point phonons with their ground state (38 atoms, 32 k-points, spin-polarised): 3.4 h on 16 vCPUs (AMD EPYC).", "r²SCAN+U single point with Berry-phase polarisation, 44 runs (38 atoms, spin-polarised): from 97 s (3×3×3 k-mesh) to 9.2 min (4×4×4 k-mesh) on 16 vCPUs (AMD EPYC), summing to 5.4 h.", "HSE06 single point (38 atoms, 3×3×3 k-mesh, spin-polarised): 20 min on 16 vCPUs (AMD EPYC).", "HSE06 DFPT permittivity and Born charges with their ground state (38 atoms, 3×3×3 k-mesh, spin-polarised): 6.0 h on 32 vCPUs (AMD EPYC).", "PBEsol+U single point, 2 runs (38 atoms, 3×3×3 k-mesh, spin-polarised): 31 to 81 s each on 4 vCPUs (AMD EPYC).", "PBEsol+U single point (38 atoms, 81 k-points, spin-polarised): 32 s on 16 vCPUs (AMD EPYC).", "PBEsol+U search for the lowest filling of the orbitals (38 atoms, 4 k-points, spin-polarised, light settings): 4.8 min on 4 vCPUs (AMD EPYC).", "PBEsol+U relaxation (38 atoms, 3×3×3 k-mesh, spin-polarised, 6 steps): 31 s on 16 vCPUs (AMD EPYC).", "PBEsol+U single point with band energies, 2 runs (38 atoms, 81 k-points, spin-polarised): 55 s (bands at 22 k-points) and 61 s (bands at 35 k-points) on 16 vCPUs (AMD EPYC).", "PBEsol+U DFPT Γ-point phonons, permittivity and Born charges with their ground state (38 atoms, 32 k-points, 32-point k-mesh for the field's response in a reduced basis, spin-polarised): 2.5 h on 32 vCPUs (AMD EPYC).", "PBEsol+U single point with Berry-phase polarisation, 5 runs (38 atoms, 3×3×3 k-mesh, spin-polarised): 94 s to 3.7 min each on 16 vCPUs (AMD EPYC), summing to 16 min.", "Together these used 422 vCPU-hours."]}}